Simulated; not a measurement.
{"formula": "Y2Fe17C3", "space_group": "R-3m", "property": "orbital make-up of the electronic states", "method": {"name": "r²SCAN, with Löwdin's projections of the states", "program": "our DFT code", "known_error": "In our tests on 61 crystals, our DFT code and VASP agreed within 0.05 eV on a centre and 1 point on a share nine times in ten, but another choice of orbitals often changes a share by 10 to 60% of itself, and typically moves a centre by 0.1 eV, or by 0.3 for an early metal's d and 0.7 for a metal's p."}, "notes": ["Our DFT code projects the states on free atoms' orbitals, made orthogonal by Löwdin's method, and our own script averages over energy, so counts and shares are approximate.", "A shell's centre is the mean energy of the middle 80% of its filled states, over all its element's atoms, and its marks are the means around their 10% and 90% points. Its count includes its share of the bonds, so a formally empty shell has one too.", "Energies are from the Fermi level, and states are counted down to −12 eV, or −17 for Y 4d and C 2p. A shell may have gaps between its marks, so its centre is a mean and needn't be a level. Weight in a distant band can pull a mark far out, and the centre too.", "Densities of states are of both spins, and are converged to about 5%, except beside narrow peaks and in dips. Those at the Fermi level are averaged over about 0.1 eV, so beside a steep edge they take in its tail.", "The rest of the states lies in shells that aren't named, such as most elements' outer s, or in no orbital, as between the atoms. Most metals' empty p shells aren't projected on, so their neighbours' counts and shares take in part of that weight.", "The d shell of Y is wide enough to take in part of the neighbours' states, so its weight in the filled states and at the Fermi level can be too high.", "The remaining notes are on the crystal's structure and ground state.", "r²SCAN puts the magnetic metals Cr, Fe and Co too low in energy beside many of their compounds, so one that has been made can seem unstable, most of all where that element is among its competing phases.", "r²SCAN can give a metal moments that are too large, or that the real one lacks, and can choose the wrong order."], "values": {"filled_shells": {"Y 4d": {"electrons_per_atom": 2.3, "centre_eV": -2.75, "lower_mark_eV": null, "upper_mark_eV": -0.5}, "Fe 3d": {"electrons_per_atom": 6.7, "centre_eV": -2.62, "lower_mark_eV": -4.7, "upper_mark_eV": -0.9}, "C 2p": {"electrons_per_atom": 3.5, "centre_eV": -4.47, "lower_mark_eV": -6.2, "upper_mark_eV": -1.3}}, "states_at_the_fermi_level_per_eV_per_atom": 0.52, "mean_states_per_eV_per_atom_in_ranges_from_the_fermi_level": {"−1.5 to 0 eV": 1.01, "−0.3 to 0 eV": 0.55, "0 to 0.3 eV": 0.47, "0 to 1.5 eV": 0.65}, "shares_at_the_fermi_level_percent": {"Fe 3d": 60, "C 2p": 17, "Y 4d": 9, "the rest": 14}, "states_at_the_fermi_level_per_eV_per_atom_of_its_element": {"Y 4d": 0.49, "Fe 3d": 0.4, "C 2p": 0.63}}, "structure": {"cell": {"a": 8.713, "c": 12.534}, "sites": [["Y", "6c", 0, 0, 0.3419], ["Fe", "6c", 0, 0, 0.0961], ["Fe", "9d", 0.5, 0, 0.5], ["Fe", "18f", 0.2835, 0, 0], ["Fe", "18h", 0.1626, 0.8374, 0.1795], ["C", "9e", 0.5, 0, 0]], "relaxed_in": "r²SCAN", "starting_structure": "a calculated one from the Materials Project"}, "ground_state": {"method": "r²SCAN", "program": "our DFT code", "energy_above_hull_meV_per_atom": 49, "magnetic_order": "ferromagnetic"}, "notes_on_the_results": {"notes": ["Part of Y 4d lies far down, among the s bands, which pull its lower mark down to −7.9 eV, so that isn't given as a value.", "Within 1.5 eV of the Fermi level the density of states, per eV and atom and averaged over about 0.1 eV, is highest (1.60) at −1.40 eV. Within 1.5 eV of the Fermi level it is lowest (0.45) at +0.15 eV."]}, "run_times": {"this_property": ["Our DFT code, r²SCAN single point with density of states (22 atoms, 6×6×6 k-mesh, 10×10×10 k-mesh for the density of states, spin-polarised): 1.8 min on 16 vCPUs (AMD EPYC)."]}}